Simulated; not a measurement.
{"formula": "C4H12CaO10", "space_group": "P-1", "property": "Seebeck coefficient against doping and temperature", "of": {"carriers": "electrons"}, "method": {"name": "Boltzmann equation at a constant relaxation time, on r²SCAN's bands with spin–orbit coupling and without rVV10", "program": "The DFT code and BoltzTraP2 26.3.1", "known_error": "In our only tests with gaps over 1 eV in r²SCAN, on three oxides and TiCoSb, whose gaps reach 2.2 eV, it fell short of all 14 measured coefficients, typically by a third. Our checks add no k-points between the lines that a note describes, so a value can occasionally be off by several times what they show, above all where many bands cross near an edge, as in a supercell."}, "notes": ["Each mass is that of one parabolic band with as many electrons and the same conductivity or Seebeck coefficient.", "The values without an axis are for grains of all orientations side by side. In so low a symmetry the axes are the conductivity's principal ones, which are found anew at each doping and temperature.", "While one sign of carrier conducts, the coefficient depends on how the relaxation time changes with energy, and not on its length. The second set of values has scattering in proportion to the density of states, which in doped crystals missed measurements by more, nearly always falling short, and sometimes had the wrong sign.", "The highest power factor is sought among the dopings of 10¹⁷ to 10²¹ per cm³ that give the coefficient the carriers' own sign, and leave the Fermi level within 0.5 eV of the gap.", "Doping only moves the Fermi level in the static crystal's bands, which is crude at 10²¹ per cm³. Phonon drag and polarons are left out, and whether the crystal can be so doped or so heated isn't calculated.", "The remaining notes are on the crystal's structure and ground state.", "The gap in r²SCAN+rVV10 is typically 20 to 30% too narrow, by our tests."], "caution": "Some of these results are doubtful; see the notes after them.", "structure": {"cell": {"a": 6.097, "b": 8.205, "c": 10.229, "alpha": 94.67, "beta": 105.09, "gamma": 108.43}, "sites": [["Ca", "2i", 0.1491, 0.3026, 0.2263], ["H", "2i", 0.0217, 0.2542, 0.7937], ["H", "2i", 0.1827, 0.5112, 0.9313], ["H", "2i", 0.1804, 0.9419, 0.045], ["H", "2i", 0.2122, 0.8629, 0.6338], ["H", "2i", 0.2542, 0.7834, 0.0328], ["H", "2i", 0.2306, 0.0195, 0.4097], ["H", "2i", 0.2825, 1.008, 0.7668], ["H", "2i", 0.2636, 0.2613, 0.6283], ["H", "2i", 0.3315, 0.5265, 0.5684], ["H", "2i", 0.3881, 0.1937, 0.0352], ["H", "2i", 0.4726, 0.1715, 0.4435], ["H", "2i", 0.5122, 0.1589, 0.178], ["C", "2i", 0.0778, 0.369, 0.746], ["C", "2i", 0.1222, 0.6522, 0.3856], ["C", "2i", 0.3108, 0.3745, 0.7087], ["C", "2i", 0.488, 0.3566, 0.837], ["O", "2i", 0.1113, 0.8168, 0.004], ["O", "2i", 0.1185, 0.5232, 0.8348], ["O", "2i", 0.1834, 0.5222, 0.4091], ["O", "2i", 0.2168, 0.8818, 0.7303], ["O", "2i", 0.2129, 0.7997, 0.4636], ["O", "2i", 0.2978, 0.1417, 0.4013], ["O", "2i", 0.3272, 0.5137, 0.1003], ["O", "2i", 0.3541, 0.152, 0.1175], ["O", "2i", 0.416, 0.5319, 0.6668], ["O", "2i", 0.4336, 0.2099, 0.8752]], "relaxed_in": "r²SCAN+rVV10", "starting_structure": "a measured one from the Crystallography Open Database"}, "values": {"net_doping_per_cm3": [1e+18, 1e+19, 1e+20, 1e+21], "seebeck_coefficient_microvolt_per_K": {"300 K": [-688, -490, -293, -110], "600 K": [-751, -552, -354, -157], "900 K": [-774, -575, -376, -175]}, "seebeck_coefficient_with_scattering_by_density_of_states_microvolt_per_K": {"300 K": [-651, -453, -259, -91], "600 K": [-734, -536, -339, -150], "900 K": [-774, -576, -378, -183]}, "seebeck_coefficient_by_axis_microvolt_per_K": {"best conducting": {"300 K": [-706, -508, -311, -122], "600 K": [-761, -562, -364, -164], "900 K": [-779, -580, -382, -178]}, "second": {"300 K": [-664, -465, -268, -86], "600 K": [-732, -534, -336, -142], "900 K": [-763, -564, -366, -168]}, "third": {"300 K": [-655, -457, -259, -77], "600 K": [-724, -525, -327, -135], "900 K": [-755, -556, -358, -159]}}, "conductivity_over_relaxation_time_1e18_per_ohm_m_s": {"300 K": [0.0047, 0.047, 0.46, 3.9], "600 K": [0.0035, 0.035, 0.35, 3.1], "900 K": [0.0028, 0.028, 0.28, 2.5]}, "conductivity_over_relaxation_time_by_axis_1e18_per_ohm_m_s": {"best conducting": {"300 K": [0.0084, 0.084, 0.84, 7.8], "600 K": [0.0071, 0.07, 0.7, 6.5], "900 K": [0.0059, 0.059, 0.58, 5.4]}, "second": {"300 K": [0.0047, 0.047, 0.45, 3.1], "600 K": [0.0029, 0.029, 0.28, 2.3], "900 K": [0.0022, 0.022, 0.21, 1.9]}, "third": {"300 K": [0.0012, 0.012, 0.11, 0.67], "600 K": [0.00067, 0.0067, 0.065, 0.51], "900 K": [0.00048, 0.0048, 0.047, 0.4]}}, "fermi_level_above_the_conduction_band_bottom_eV": {"300 K": [-0.15, -0.09, -0.03, 0.05], "600 K": [-0.35, -0.23, -0.11, 0.02], "900 K": [-0.57, -0.39, -0.21, -0.01]}, "conductivity_mass_in_electron_masses": {"300 K": [5.9, 5.9, 6.1, 7.3], "600 K": [8.0, 8.0, 8.1, 9.1], "900 K": [9.9, 10, 10, 11]}, "seebeck_mass_in_electron_masses": {"300 K": [4.5, 4.5, 4.5, 4.0], "600 K": [3.7, 3.7, 3.6, 3.3], "900 K": [2.9, 2.9, 2.9, 2.6]}, "highest_power_factor_over_relaxation_time_1e10_W_per_m_K2_s": {"300 K": 5.6, "600 K": 7.9, "900 K": 7.9}, "doping_at_that_power_factor_per_cm3": {"300 K": 4e+20, "600 K": 7e+20, "900 K": 8e+20}, "seebeck_coefficient_at_that_power_factor_microvolt_per_K": {"300 K": -173, "600 K": -186, "900 K": -196}, "gap_of_these_bands_eV": 4.85}, "ground_state": {"method": "r²SCAN+rVV10", "program": "dft", "energy_above_hull_meV_per_atom": 71, "magnetic_order": "none"}, "notes_on_the_results": {"notes": ["The electrons are so heavy that they may hop rather than move in bands, which the calculation assumes.", "The bands have a gap of 4.85 eV, against a gap of 4.85 eV without spin–orbit coupling.", "Within 0.3 eV of their bottom, the conduction bands have minima at the zone-boundary point k = (0.5, 0, −0.5) (one valley) and at the zone-boundary point k = (0.5, 0, 0) (one valley, 0.09 eV higher). Here k is in the reciprocal axes of the conventional cell. Valleys with a barrier of under 15 meV between them count as one. Where two bands cross, the interpolation can make the crossing look like a valley.", "The sums count the calculated bands' states within 1.2 eV of the band edges, with BoltzTraP2's limit on the Fermi function's argument (fd._FD_XMAX) set to 60. For the second set, our script finds the mean squared velocity at each energy in bins of 0.005 meV, on up to eight randomly shifted k-meshes.", "BoltzTraP2 interpolated the bands from 393 k-points that symmetry leaves distinct, and misses further points near the edges by about 1 meV. The crystal's lattice planes lie up to 9.7 Å apart, so each k-point near a band edge was put on a line of 12 across the zone, at right angles to those planes. As a check, the sums were repeated with lines of half as many, and with a Fourier series that is smoother from one line to the next, each time with other random shifts. That changes the given tables of Seebeck coefficients and conductivities by 3% or less, with a coefficient's size taken as at least 86 μV/K and at most 500.", "The remaining notes are on the crystal's structure and ground state.", "Its volume ends 5% smaller than in the measured structure from which it began. The calculation leaves out thermal and zero-point expansion."]}, "run_times": {"this_property": ["r²SCAN single point, 2 runs (54 atoms): 11 s (24 k-points) and 20 s (90 k-points) on 16 vCPUs (AMD EPYC).", "r²SCAN single point with band energies, 3 runs (54 atoms, 24 k-points): from 12 s (bands at 15 k-points) to 31 s (bands at 114 k-points) on 16 vCPUs (AMD EPYC), summing to 57 s.", "r²SCAN+SOC single point with band energies, 2 runs (54 atoms, 24 k-points): 86 s (bands at 86 k-points) and 1.9 min (bands at 46 k-points) on 16 vCPUs (Intel Xeon).", "r²SCAN+SOC single point with band energies, 2 runs (54 atoms, 24 k-points): 3.1 min (bands at 153 k-points) and 4.3 min (bands at 154 k-points) on 16 vCPUs (Intel Xeon).", "BoltzTraP2, band interpolation and Boltzmann transport, 3 runs (54 atoms, 16 bands): from 19 s (198 irreducible k-points) to 22 s (393 irreducible k-points) on 4 vCPUs (Intel Xeon), summing to 62 s.", "BoltzTraP2, band interpolation and search for valleys (54 atoms, 16 bands, 92 irreducible k-points): 2 s on 4 vCPUs (AMD EPYC).", "Together these used 3.3 vCPU-hours."]}}